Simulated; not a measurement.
{"series": "Responses to fields and strains: AlN with 8 Zn on cation sites and 8 X on cation sites, in a cell of 48 formula units, as a film at +2% strain", "what_changes": "the element X", "about": "These values are gathered from the members' own records, and the series may have further members that aren't given here. A pair of members is compared in the methods that have both. The methods disagree on it if two put it in opposite orders, each by more than any stated margin, and it's otherwise too close to tell if one is within that margin. Signs are counted likewise. A percentage is null where the mean size is within the margin. Agreement between methods doesn't show that they're right.", "quantities": [{"quantity": "the wurtzite phase's static permittivity along c", "methods_and_checks": ["DFT, for one domain at 0 K, from structures that the learned potential PET-MAD proposed. Each functional has its own relaxations. Against measurements, the static permittivity of stress-free cells in r²SCAN+rVV10 had errors of −35 to +15% (9 values) in AlN and its alloys."], "members": [{"member": "Ti", "r²SCAN+rVV10": 13.41, "r²SCAN": 13.42, "PBEsol": 14.62, "LDA": 14.35}, {"member": "Zr", "r²SCAN+rVV10": 15.0, "r²SCAN": 15.05, "PBEsol": 16.35, "LDA": 15.93}, {"member": "Hf", "r²SCAN+rVV10": 14.09, "r²SCAN": 14.1, "PBEsol": 15.33, "LDA": 15.0}, {"member": "Si", "r²SCAN+rVV10": 10.01, "r²SCAN": 10.05, "PBEsol": 10.77, "LDA": 10.45}], "agreement": {"margin": 0.05, "all methods": {"on_each_member's_sign": {"agree": 4, "disagree": 0}, "on_each_pair's_order": {"agree": 6, "disagree": 0}}, "r²SCAN against r²SCAN+rVV10": {"on_each_member's_sign": {"agree": 4, "disagree": 0}, "on_each_pair's_order": {"agree": 6, "disagree": 0}, "mean_difference": 0.0275, "mean_absolute_difference_as_percent_of_the_mean_size": 0.2, "mean_absolute_difference_in_changes_between_members_as_percent_of_their_mean_size": 1.0}, "PBEsol against r²SCAN+rVV10": {"on_each_member's_sign": {"agree": 4, "disagree": 0}, "on_each_pair's_order": {"agree": 6, "disagree": 0}, "mean_difference": 1.14, "mean_absolute_difference_as_percent_of_the_mean_size": 8.7, "mean_absolute_difference_in_changes_between_members_as_percent_of_their_mean_size": 11.5}, "LDA against r²SCAN+rVV10": {"on_each_member's_sign": {"agree": 4, "disagree": 0}, "on_each_pair's_order": {"agree": 6, "disagree": 0}, "mean_difference": 0.805, "mean_absolute_difference_as_percent_of_the_mean_size": 6.1, "mean_absolute_difference_in_changes_between_members_as_percent_of_their_mean_size": 9.7}}}, {"quantity": "the wurtzite phase's e33, in C/m²", "methods_and_checks": ["DFT, for one domain at 0 K, from structures that the learned potential PET-MAD proposed. Each functional has its own relaxations. Against measurements, the constants e of stress-free cells in r²SCAN+rVV10 had errors of −13 to +24% (14 values) in AlN and its alloys."], "members": [{"member": "Ti", "r²SCAN+rVV10": 2.23, "r²SCAN": 2.13, "PBEsol": 2.38, "LDA": 2.54}, {"member": "Zr", "r²SCAN+rVV10": 2.65, "r²SCAN": 2.57, "PBEsol": 2.85, "LDA": 2.93}, {"member": "Hf", "r²SCAN+rVV10": 2.72, "r²SCAN": 2.63, "PBEsol": 2.89, "LDA": 3.0}, {"member": "Si", "r²SCAN+rVV10": 1.55, "r²SCAN": 1.49, "PBEsol": 1.64, "LDA": 1.71}], "agreement": {"margin": 0.015, "all methods": {"on_each_member's_sign": {"agree": 4, "disagree": 0}, "on_each_pair's_order": {"agree": 6, "disagree": 0}}, "r²SCAN against r²SCAN+rVV10": {"on_each_member's_sign": {"agree": 4, "disagree": 0}, "on_each_pair's_order": {"agree": 6, "disagree": 0}, "mean_difference": -0.0825, "mean_absolute_difference_as_percent_of_the_mean_size": 3.6, "mean_absolute_difference_in_changes_between_members_as_percent_of_their_mean_size": 3.3}, "PBEsol against r²SCAN+rVV10": {"on_each_member's_sign": {"agree": 4, "disagree": 0}, "on_each_pair's_order": {"agree": 6, "disagree": 0}, "mean_difference": 0.152, "mean_absolute_difference_as_percent_of_the_mean_size": 6.7, "mean_absolute_difference_in_changes_between_members_as_percent_of_their_mean_size": 8.9}, "LDA against r²SCAN+rVV10": {"on_each_member's_sign": {"agree": 4, "disagree": 0}, "on_each_pair's_order": {"agree": 6, "disagree": 0}, "mean_difference": 0.258, "mean_absolute_difference_as_percent_of_the_mean_size": 11.3, "mean_absolute_difference_in_changes_between_members_as_percent_of_their_mean_size": 11.5}}}, {"quantity": "the wurtzite phase's d33 with its plane clamped, in pm/V", "methods_and_checks": ["DFT, for one domain at 0 K, from structures that the learned potential PET-MAD proposed. Each functional has its own relaxations. Against measurements, the constants d of stress-free cells in r²SCAN+rVV10 had errors of −22 to +28% (9 values) in AlN and its alloys."], "members": [{"member": "Ti", "r²SCAN+rVV10": 9.33, "r²SCAN": 8.8, "PBEsol": 11.03, "LDA": 11.45}, {"member": "Zr", "r²SCAN+rVV10": 11.85, "r²SCAN": 11.49, "PBEsol": 14.16, "LDA": 13.72}, {"member": "Hf", "r²SCAN+rVV10": 12.43, "r²SCAN": 11.95, "PBEsol": 14.65, "LDA": 14.46}, {"member": "Si", "r²SCAN+rVV10": 4.6, "r²SCAN": 4.44, "PBEsol": 5.28, "LDA": 5.2}], "agreement": {"margin": 0.05, "all methods": {"on_each_member's_sign": {"agree": 4, "disagree": 0}, "on_each_pair's_order": {"agree": 6, "disagree": 0}}, "r²SCAN against r²SCAN+rVV10": {"on_each_member's_sign": {"agree": 4, "disagree": 0}, "on_each_pair's_order": {"agree": 6, "disagree": 0}, "mean_difference": -0.382, "mean_absolute_difference_as_percent_of_the_mean_size": 4.0, "mean_absolute_difference_in_changes_between_members_as_percent_of_their_mean_size": 4.7}, "PBEsol against r²SCAN+rVV10": {"on_each_member's_sign": {"agree": 4, "disagree": 0}, "on_each_pair's_order": {"agree": 6, "disagree": 0}, "mean_difference": 1.73, "mean_absolute_difference_as_percent_of_the_mean_size": 18.1, "mean_absolute_difference_in_changes_between_members_as_percent_of_their_mean_size": 20.8}, "LDA against r²SCAN+rVV10": {"on_each_member's_sign": {"agree": 4, "disagree": 0}, "on_each_pair's_order": {"agree": 6, "disagree": 0}, "mean_difference": 1.66, "mean_absolute_difference_as_percent_of_the_mean_size": 17.3, "mean_absolute_difference_in_changes_between_members_as_percent_of_their_mean_size": 18.1}}}, {"quantity": "the wurtzite phase's thickness coupling kt², in %", "methods_and_checks": ["DFT, for one domain at 0 K, from structures that the learned potential PET-MAD proposed. Each functional has its own relaxations. Against measurements, the coupling of stress-free cells in r²SCAN+rVV10 had errors of −4 to +94% (7 values) in AlN and its alloys."], "members": [{"member": "Ti", "r²SCAN+rVV10": 14.9, "r²SCAN": 13.6, "PBEsol": 16.9, "LDA": 18.6}, {"member": "Zr", "r²SCAN+rVV10": 19.1, "r²SCAN": 18.2, "PBEsol": 21.8, "LDA": 22.2}, {"member": "Hf", "r²SCAN+rVV10": 21.3, "r²SCAN": 20.1, "PBEsol": 23.8, "LDA": 24.6}, {"member": "Si", "r²SCAN+rVV10": 7.5, "r²SCAN": 6.9, "PBEsol": 8.3, "LDA": 8.8}], "agreement": {"margin": 0.15, "all methods": {"on_each_member's_sign": {"agree": 4, "disagree": 0}, "on_each_pair's_order": {"agree": 6, "disagree": 0}}, "r²SCAN against r²SCAN+rVV10": {"on_each_member's_sign": {"agree": 4, "disagree": 0}, "on_each_pair's_order": {"agree": 6, "disagree": 0}, "mean_difference": -1.0, "mean_absolute_difference_as_percent_of_the_mean_size": 6.4, "mean_absolute_difference_in_changes_between_members_as_percent_of_their_mean_size": 5.3}, "PBEsol against r²SCAN+rVV10": {"on_each_member's_sign": {"agree": 4, "disagree": 0}, "on_each_pair's_order": {"agree": 6, "disagree": 0}, "mean_difference": 2.0, "mean_absolute_difference_as_percent_of_the_mean_size": 12.7, "mean_absolute_difference_in_changes_between_members_as_percent_of_their_mean_size": 13.6}, "LDA against r²SCAN+rVV10": {"on_each_member's_sign": {"agree": 4, "disagree": 0}, "on_each_pair's_order": {"agree": 6, "disagree": 0}, "mean_difference": 2.85, "mean_absolute_difference_as_percent_of_the_mean_size": 18.2, "mean_absolute_difference_in_changes_between_members_as_percent_of_their_mean_size": 16.2}}}, {"quantity": "the wurtzite phase's C33, in GPa", "methods_and_checks": ["DFT, for one domain at 0 K, from structures that the learned potential PET-MAD proposed. Each functional has its own relaxations. Against measurements, the stiffness of stress-free cells in r²SCAN+rVV10 had errors of −16 to +14% (19 values) in AlN and its alloys."], "members": [{"member": "Ti", "r²SCAN+rVV10": 239.0, "r²SCAN": 242.0, "PBEsol": 216.0, "LDA": 222.0}, {"member": "Zr", "r²SCAN+rVV10": 224.0, "r²SCAN": 224.0, "PBEsol": 201.0, "LDA": 213.0}, {"member": "Hf", "r²SCAN+rVV10": 219.0, "r²SCAN": 220.0, "PBEsol": 197.0, "LDA": 208.0}, {"member": "Si", "r²SCAN+rVV10": 337.0, "r²SCAN": 337.0, "PBEsol": 311.0, "LDA": 328.0}], "agreement": {"margin": 1.5, "all methods": {"on_each_member's_sign": {"agree": 4, "disagree": 0}, "on_each_pair's_order": {"agree": 6, "disagree": 0}}, "r²SCAN against r²SCAN+rVV10": {"on_each_member's_sign": {"agree": 4, "disagree": 0}, "on_each_pair's_order": {"agree": 6, "disagree": 0}, "mean_difference": 1.0, "mean_absolute_difference_as_percent_of_the_mean_size": 0.4, "mean_absolute_difference_in_changes_between_members_as_percent_of_their_mean_size": 2.7}, "PBEsol against r²SCAN+rVV10": {"on_each_member's_sign": {"agree": 4, "disagree": 0}, "on_each_pair's_order": {"agree": 6, "disagree": 0}, "mean_difference": -23.5, "mean_absolute_difference_as_percent_of_the_mean_size": 9.2, "mean_absolute_difference_in_changes_between_members_as_percent_of_their_mean_size": 3.3}, "LDA against r²SCAN+rVV10": {"on_each_member's_sign": {"agree": 4, "disagree": 0}, "on_each_pair's_order": {"agree": 6, "disagree": 0}, "mean_difference": -12.0, "mean_absolute_difference_as_percent_of_the_mean_size": 4.7, "mean_absolute_difference_in_changes_between_members_as_percent_of_their_mean_size": 6.5}}}]}